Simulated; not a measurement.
{"formula": "AgCuNp2O8", "space_group": "P-1", "property": "magnetic ground state among collinear orders", "method": {"name": "r²SCAN", "program": "dft", "known_error": "On compounds of Ce, Yb and the actinides in our tests, it told rightly whether a magnet has a net moment or is an antiferromagnet in 29 of 41, and gave moments to 30 of 43 that have no magnetic order."}, "notes": ["The moments are spins alone, and a site's is that within a sphere whose radius is about 0.4 of its atom's shortest bond.", "A label such as O4 counts that element's sites, in the structure's order.", "The values with spin–orbit coupling rest on a further run, with no atom moved and the spins started along c. All the others leave it out. A small change in an actinide's spin doesn't show that the coupling matters little.", "The crystal's structure is within 0.1 Å of space group C2/m.", "r²SCAN binds monovalent Cu in oxides too weakly against divalent Cu and the metal, by about 0.1 eV for each Cu atom in our test against measurement. So it makes Cu₂O unstable against CuO and Cu, though the real one is stable.", "A partly filled 5f shell has several states in r²SCAN, and a calculation can end in one that is up to 0.1 eV per atom above the lowest, with another gap and another ranking of the magnetic orders. An order of the 5f electrons can distort a crystal far more here than it really does: in our tests it strained a cubic one by 3.5%.", "The moments on neptunium are the spins alone, without the orbital moment, which opposes the spin and is usually as large or larger. The real moments on neptunium, and their order, may be quite different, or they may vanish.", "The fillings of the 5f orbitals in these states weren't compared, so some of the difference between them may not be a coupling of the spins.", "r²SCAN puts the filled 5f levels of neptunium too high and the empty ones too low, so the real gap may be much wider than r²SCAN's, as it was by 1.5 to 2 eV in our tests of three dioxides."], "caution": "Some of these results are doubtful; see the notes after them.", "structure": {"cell": {"a": 4.703, "b": 4.708, "c": 7.09, "alpha": 86.31, "beta": 85.88, "gamma": 88.22}, "sites": [["Ag", "1a", 0, 0, 0], ["Cu", "1b", 0, 0, 0.5], ["Np", "2i", 0.4941, 0.4953, 0.2549], ["O", "2i", 0.2129, 0.2101, 0.289], ["O", "2i", 0.2262, 0.2221, 0.7637], ["O", "2i", 0.2965, 0.6998, 0.4984], ["O", "2i", 0.3097, 0.6853, 0.9977]], "relaxed_in": "r²SCAN", "starting_structure": "a calculated one from the Alexandria database"}, "values": {"magnetic_order": "antiferromagnetic", "kind_of_order_is_decided_in_this_method": true, "net_moment_μB_per_formula_unit": 0.0, "site_moments_μB": {"Ag": [0.38, -0.38], "Cu": [0.64, -0.64], "Np": [0.98, -0.98], "O4": [0.07, -0.07], "O3": [0.05, -0.05]}, "with_spin_orbit": {"sizes_of_spin_moments_μB": {"Ag": 0.38, "Cu": 0.64, "Np": 0.89}}, "without_it_on_the_same_k_points": {"sizes_of_spin_moments_μB": {"Ag": 0.38, "Cu": 0.64, "Np": 0.98}}, "list_of_orders": [{"order": "the ground state's order (spins opposed in all of the Np–Np pairs at 3.48 Å, all of the Ag–Cu pairs at 3.55 Å, half of the Cu–Np pairs at 3.69 Å, half at 3.75 Å and half of the Ag–Ag pairs at 4.66 Å)", "energy_meV_per_magnetic_atom": -8.0}, {"order": "spins opposed in none of the Np–Np pairs at 3.48 Å, all of the Ag–Cu pairs at 3.55 Å, half of the Cu–Np pairs at 3.69 Å, half at 3.75 Å and half of the Ag–Ag pairs at 4.66 Å", "energy_meV_per_magnetic_atom": -4.8}, {"order": "spins opposed in none of the Np–Np pairs at 3.48 Å, half of the Ag–Cu pairs at 3.55 Å, half of the Cu–Np pairs at 3.69 Å, half at 3.75 Å and half of the Ag–Ag pairs at 4.66 Å", "energy_meV_per_magnetic_atom": -2.9}, {"order": "Ag opposed to Cu and Np (spins opposed in none of the Np–Np pairs at 3.48 Å, all of the Ag–Cu pairs at 3.55 Å, none of the Cu–Np pairs at 3.69 Å, none at 3.75 Å and none of the Ag–Ag pairs at 4.66 Å)", "energy_meV_per_magnetic_atom": 0}, {"order": "Ag and Np opposed to Cu (spins opposed in none of the Np–Np pairs at 3.48 Å, all of the Ag–Cu pairs at 3.55 Å, all of the Cu–Np pairs at 3.69 Å, all at 3.75 Å and none of the Ag–Ag pairs at 4.66 Å)", "energy_meV_per_magnetic_atom": 8.1}]}, "ground_state": {"method": "r²SCAN", "program": "dft", "energy_above_hull_meV_per_atom": 43}, "notes_on_the_results": {"notes": ["By their coarse meshes of k-points, the list's energies can be several meV off.", "The crystal's relaxation began in space group Cmmm with 12 atoms in the primitive cell, and didn't keep that symmetry.", "Spins are opposed in all of the Np–Np pairs at 3.48 Å and in all at 3.61 Å. The spins form alternating (102) layers, 2.9 Å apart.", "This is the lowest state found from 16 collinear starts. The list's distances and energies, per Cu or Np atom, are from rougher runs with fewer k-points, on the structure relaxed from parallel spins. With the two compared states relaxed and with the full k-points, this state lies 62 meV per Cu or Np atom below parallel spins. The list leaves out further states, from −2.8 up. In the list, the states at 0 and +8.1 are metals.", "This order ends lower than in the list, after a relaxation that strains the crystal by up to 5.4% and shifts atoms by up to 0.21 Å."]}}